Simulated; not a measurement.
{"formula": "Ta4GeC2P", "space_group": "P-6m2", "property": "electric field gradients and quadrupole couplings", "method": {"name": "r²SCAN", "program": "dft", "known_error": "In our tests on 74 crystals, 83 quadrupole couplings of various elements lay typically 10% from the measured ones, and within 25% four times in five, though small ones can be far off."}, "notes": ["The gradients are for atoms at rest. Vzz is the tensor's principal value of largest size. A coupling is the size of eQVzz/h, for the isotope's tabulated quadrupole moment Q (Stone, IAEA, INDC(NDS)-0833, 2021). A site's number counts its element's sites in the structure's order.", "Spin–orbit coupling is left out, which can move the gradients at and beside Ta. In our tests it moved some heavy elements' by next to nothing, and Bi's in Bi₂Se₃ by over half."], "caution": "Some of these results are doubtful; see the notes after them.", "structure": {"cell": {"a": 3.286, "c": 11.808}, "sites": [["Ta", "2g", 0, 0, 0.3545], ["Ta", "2h", "1/3", "2/3", 0.1605], ["Ge", "1a", 0, 0, 0], ["C", "2i", "2/3", "1/3", 0.2553], ["P", "1d", "1/3", "2/3", 0.5]], "relaxed_in": "r²SCAN", "starting_structure": "a calculated one from the Open Quantum Materials Database"}, "values": {"sites": {"Ta1": {"Vzz_1e21_V_per_m2": -2.81, "asymmetry": 0.0, "isotope": "181Ta", "quadrupole_coupling_size_MHz": 216, "highest_NQR_line_MHz": 46.2}, "Ta2": {"Vzz_1e21_V_per_m2": 1.11, "asymmetry": 0.0, "isotope": "181Ta", "quadrupole_coupling_size_MHz": 84.9, "highest_NQR_line_MHz": 18.2}, "Ge": {"Vzz_1e21_V_per_m2": -9.2, "asymmetry": 0.0, "Vzz_axis": "along c", "isotope": "73Ge", "quadrupole_coupling_size_MHz": 43.6, "highest_NQR_line_MHz": 7.26}, "C": {"Vzz_1e21_V_per_m2": 0.16, "asymmetry": 0.0}, "P": {"Vzz_1e21_V_per_m2": -0.41, "asymmetry": 0.0}}}, "ground_state": {"method": "r²SCAN", "program": "dft", "energy_above_hull_meV_per_atom": 14, "magnetic_order": "none"}, "notes_on_the_results": {"notes": ["By Löwdin's projections, Ge's p orbital along the axis of Vzz holds 1.14 electrons, and the two across it 0.94 each on average. These counts move charge from anions to cations, so they compare only between sites with like neighbours, and to about 0.03 electron. In our tests an imbalance of under 0.2 electron followed the gradient poorly.", "At Ta1, Ta2, C and P, a coarser mesh of k-points may change the gradient by up to a quarter, or by 0.04 × 10²¹ V/m² where it is small."]}, "run_times": {"this_property": ["r²SCAN single point with electric field gradients (8 atoms, 4,375 k-points): 18 s on 16 vCPUs (AMD EPYC).", "r²SCAN single point with electric field gradients (8 atoms, 2,166 k-points): 33 s on 4 vCPUs (AMD EPYC).", "r²SCAN single point (8 atoms, 1,125 k-points): 21 s on 4 vCPUs (AMD EPYC).", "Together these used 8.4 vCPU-minutes."]}}